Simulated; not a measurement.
{"formula": "Ag2CuInF6", "space_group": "P2_1/c", "property": "plasma frequency and Fermi velocity", "method": {"name": "r²SCAN", "program": "The DFT code and BoltzTraP2 26.3.1", "known_error": "In our tests on 28 metals, its plasma frequencies missed the measured ones by 13% in the median and were mostly too high, most of all in the magnets Fe and FeSn, at 1.7 and 2.6 times the measured."}, "notes": ["BoltzTraP2 interpolated the bands from 574 irreducible k-points. The sums over the Fermi surface are at 300 K, without spin–orbit coupling. The plasma frequency is Drude's, unscreened. All electrons are taken to have one mean free path λ, which isn't calculated. Correlations that make electrons heavier are left out.", "These are the figures of the magnetic order that is given, and can change much with that order.", "The remaining notes are on the crystal's structure and ground state.", "Without a U, r²SCAN can turn an insulating oxide or halide with moments into a metal.", "r²SCAN can give a metal moments that are too large, or that the real one lacks, and can choose the wrong order."], "caution": "Some of these results are doubtful; see the notes after them.", "values": {"plasma_frequency_eV": 1.46, "rms_fermi_velocity_1e5_m_per_s": 1.87, "resistivity_times_mean_free_path_1e-16_ohm_m2": 86.3, "lowest_plasma_frequency_eV": 1.41, "highest_plasma_frequency_eV": 1.49, "resistivity_times_mean_free_path_along_best_axis_1e-16_ohm_m2": 71.1, "resistivity_times_mean_free_path_along_worst_axis_1e-16_ohm_m2": 117, "spin_polarisation_of_current_percent": 70}, "structure": {"cell": {"a": 5.822, "b": 6.014, "c": 9.68, "beta": 125.7}, "sites": [["Ag", "4e", 0.2294, 0.0584, 0.7487], ["Cu", "2a", 0, 0, 0], ["In", "2d", 0.5, 0, 0.5], ["F", "4e", 0.1575, 0.1891, 0.4509], ["F", "4e", 0.2638, 0.7105, 0.4482], ["F", "4e", 0.3458, 0.0276, 0.2412]], "relaxed_in": "r²SCAN", "starting_structure": "a calculated one from the Alexandria database"}, "ground_state": {"method": "r²SCAN", "program": "dft", "energy_above_hull_meV_per_atom": 126, "magnetic_order": "ferromagnetic", "kind_of_order_is_decided_in_this_method": false}, "notes_on_the_results": {"notes": ["The plasma frequency is 1.49 eV along b, 1.47 at 14° from the normal to the bc plane and 1.41 at 14° from c, with a root mean square of 1.46.", "The resistivity times λ is 71.1 × 10⁻¹⁶ Ω m² along b, 82.2 at 15° from a and 117 at 15° from the normal to the ab plane, with a harmonic mean of 86.3.", "The mean plasma frequency is 1.34 eV for the majority spin and 0.56 eV for the minority spin, which add in squares. In these sums the two spins have 0.02 and 0.30 states per eV and atom, with root-mean-square velocities of 7.02 and 0.75 × 10⁵ m/s. With one relaxation time, the current's spin polarisation is 70%, in favour of the majority spin.", "In this method it has few carriers, whose number rests on a slight overlap of the bands, so these figures are only rough.", "The remaining notes are on the crystal's structure and ground state.", "Started from a learned potential's guess instead, DFT relaxes the crystal into another form, with space group P2_1/c and 13.83 Å³ per atom, which is 4 meV per atom lower.", "The magnetic order is undecided, since the lowest states are too close to rank with confidence."]}, "run_times": {"this_property": ["r²SCAN single point with band energies, 5 runs (20 atoms, 320 k-points, spin-polarised): from 43 s (bands at 84 k-points) to 92 s (bands at 320 k-points) on 16 vCPUs (AMD EPYC), summing to 6.0 min.", "BoltzTraP2, band interpolation and Boltzmann transport, 3 runs (20 atoms): from 7 s (7 bands, 84 irreducible k-points) to 8 s (7 bands, 215 irreducible k-points) on 4 vCPUs (AMD EPYC), summing to 22 s.", "Together these used 97 vCPU-minutes."]}}